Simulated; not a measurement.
{"material": "amorphous As₃₁Sb₂₆S₂₅Se₁₈", "nominal_atomic_percent": {"As": 31.0, "S": 25.0, "Sb": 26.0, "Se": 18.0}, "how_its_cells_were_made": "A learned potential (a NEP) cooled 6 melts of about 100 atoms (starting temperature 1200 K) at 0.7 K/ps, under 0.3 GPa, and another, PET-MAD, annealed them. VASP, in r²SCAN+rVV10 without spin, then relaxed each glass's atoms and volume at 0 K. The melts were cooled under a load, which was chosen to bring six trial glasses near their measured densities. So fast a quench leaves more disorder than a real glass has, and the composition may really crystallise or unmix.", "cell": "Number 1 of 6. One cell's values scatter about the glass's.", "atoms_in_the_cell": {"As": 30, "S": 25, "Sb": 26, "Se": 18}, "structure": {"method": "A learned potential's quench, last relaxed in r²SCAN+rVV10 by our DFT code.", "cubic_cell_side_angstrom": 14.064, "positions_angstrom": {"As": [[2.12, 4.22, 12.04], [13.57, 10.66, 8.1], [0.99, 7.97, 10.25], [0.77, 0.68, 13.65], [0.15, 3.62, 10.69], [1.35, 11.78, 9.24], [0.88, 6.25, 12.87], [1.5, 3.05, 0.07], [12.54, 0.46, 9.86], [9.94, 6.57, 8.62], [3.67, 11.46, 12.83], [9.83, 7.99, 10.83], [3.7, 2.21, 0.93], [3.7, 5.76, 0.81], [13.54, 9.45, 11.51], [5.43, 11.69, 5.68], [11.96, 10.55, 9.93], [12.93, 5.53, 11.59], [11.45, 5.51, 6.56], [0.77, 4.88, 8.59], [2.97, 6.2, 8.91], [2.08, 8.38, 8.01], [2.4, 13.6, 1.06], [4.71, 12.8, 3.52], [0.83, 11.5, 11.6], [10.62, 5.65, 13.97], [0.83, 0.1, 9.23], [5.09, 4.0, 1.91], [13.24, 6.65, 9.36], [12.22, 5.21, 4.21]], "S": [[11.97, 1.4, 4.65], [12.07, 3.89, 0.23], [8.2, 1.86, 0.62], [3.86, 8.75, 5.3], [4.21, 5.62, 7.02], [7.45, 10.87, 11.66], [5.31, 11.06, 0.33], [4.01, 9.58, 11.6], [1.07, 10.82, 5.0], [3.08, 2.67, 8.73], [4.9, 5.98, 13.01], [6.66, 9.83, 3.25], [4.4, 7.66, 1.93], [10.08, 3.31, 11.53], [3.79, 0.62, 4.33], [9.14, 11.3, 5.73], [6.48, 6.3, 4.61], [9.13, 5.18, 1.62], [9.49, 8.19, 3.72], [1.03, 8.05, 2.88], [8.73, 9.08, 0.4], [11.23, 13.6, 8.24], [6.0, 2.26, 6.77], [9.23, 12.73, 0.46], [7.27, 13.13, 8.6]], "Sb": [[7.21, 6.32, 8.91], [6.95, 13.76, 0.22], [13.91, 5.35, 1.15], [5.23, 1.38, 8.96], [13.55, 3.27, 5.43], [8.89, 2.06, 9.81], [12.97, 12.41, 2.35], [9.24, 10.42, 2.48], [4.01, 6.53, 4.38], [6.13, 9.16, 12.95], [2.7, 9.81, 3.34], [12.44, 12.56, 11.65], [10.12, 1.38, 13.12], [3.73, 3.19, 6.45], [10.06, 1.79, 6.17], [5.22, 11.7, 9.24], [13.67, 8.87, 4.73], [7.13, 7.48, 2.52], [10.5, 3.51, 2.94], [9.66, 10.8, 12.96], [6.54, 4.02, 13.64], [12.69, 12.65, 6.52], [7.59, 13.2, 6.13], [1.47, 0.38, 3.5], [8.88, 9.98, 9.28], [7.93, 9.08, 5.56]], "Se": [[6.82, 13.76, 2.89], [4.39, 13.23, 11.18], [12.98, 0.69, 1.17], [4.9, 2.11, 12.91], [11.55, 3.39, 7.7], [1.03, 11.59, 1.1], [8.77, 3.61, 4.88], [11.78, 10.49, 1.14], [3.91, 12.75, 7.2], [1.24, 2.91, 3.35], [0.56, 0.29, 6.87], [0.59, 7.21, 6.5], [6.61, 8.82, 8.53], [6.6, 3.16, 10.37], [7.85, 6.76, 11.41], [8.78, 14.03, 11.38], [10.17, 8.57, 7.31], [12.1, 7.27, 0.86]]}}, "density": {"method": "The volume that VASP's r²SCAN+rVV10 gave after the learned potential's quench.", "known_error": "It was about 4% under the measured density in 32 chalcogenide glasses and films.", "g_per_cm3": 4.56}, "thermal_conductivity": {"method": "Calculated by the harmonic theory of Allen and Feldman, in r²SCAN+rVV10 without spin, by our plane-wave PAW DFT code. That relaxed the cell's atoms again at its volume, to 0.003 eV/Å, and found its force constants by perturbation theory, at 300 eV and Γ. They were interpolated to 4×4×4 wavevectors, with the long-ranged forces of the Born charges. A mode's diffusivity sums its couplings to the others by the heat flux, and we gave that sum's delta function a Gaussian's standard deviation of 0.45 meV, which is four spacings of the lower half of the modes. The modes have Bose–Einstein statistics, and the structure is frozen at every temperature. Anharmonicity, the long free paths of sound waves, any electrons' heat and a film's interfaces are left out.", "known_error": "It usually reads low, and it failed its check on changes. For about 35 chalcogenide glasses and films at room temperature, it gave a median of about 0.75 of the measured value, and 0.6 to 1.15 for eight in ten. Most bulk selenides read about 0.7, as did Ge₂Sb₂Te₅, the best-measured film, while one laboratory's films and two Te-rich glasses mostly read high. It followed the changes among bulk Ge–Ga–Se glasses, but among like tellurides it did worse than assuming none. Other temperatures are unchecked, and many such glasses soften or crystallise below 600 K.", "cautions": ["Some of these results are doubtful; see the notes after them."], "at_300_k_w_per_m_k": 0.15, "along_x_y_and_z_at_300_k_w_per_m_k": [0.127, 0.149, 0.174], "by_temperature_w_per_m_k": {"100 K": 0.132, "150 K": 0.142, "200 K": 0.146, "250 K": 0.149, "300 K": 0.15, "400 K": 0.151, "500 K": 0.152, "600 K": 0.152}, "notes_on_the_results": {"cautions": ["In this cell, some interpolated modes away from Γ are imaginary, and are left out."]}}, "dielectric_response": {"method": "Perturbation theory in r²SCAN+rVV10 by our DFT code, on one shifted k-point, with the ions' part from the harmonic modes at Γ. One soft mode can dominate that part in a cell.", "known_error": "These weren't checked against measurements, and defect levels in a quenched cell's gap can inflate them. In 99 chalcogenide cells the electronic constant was a median 6% above that of a method in VASP, and the static one 9%.", "electronic_dielectric_constant": 10.3, "static_dielectric_constant": 31.6, "mean_born_charges_e": {"As": 0.29, "S": -2.23, "Sb": 2.95, "Se": -1.65}}, "run_times": ["r²SCAN+rVV10 relaxation, perturbation theory with a field and Allen–Feldman sums in our DFT code (99 atoms): 740 s on 16 vCPUs (AMD EPYC)."]}